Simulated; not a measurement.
{"fragment": "SiH2N(C(CH3)(NCH(CH3)2))(CH(CH3)2)", "formula": "SiC8H19N2", "face": "NiSi(111)", "about": "Part of a network of reactions for the thermal atomic layer deposition of NiSi on itself. The slab was cut from the crystal at rev-vdW-DF2's lattice (a = 5.156, b = 3.364, c = 5.600 Å), and is 8.2 Å thick, with its lowest 57% of atoms held and Ni and Si outermost. In rev-vdW-DF2 it had the lowest surface energy, by only 1 to 3%, of 39 endings of 9 low-index faces that aren't polar, each in its smallest cell, at chemical potentials midway between those of the film's equilibria with its two neighbouring solids. In rev-vdW-DF2's tests of this slab with Cl, CO and an adatom, a finer k-mesh than the energies' moved an energy of adsorption by up to 0.01 eV (0.8%), a wider cell (where the site was the same) by 0.009 eV (0.7%), and more held layers by 0.03 eV (2.3%), where the percentages are of those energies' mean size.", "method": "Plane-wave PAW DFT. rev-vdW-DF2 made the structures and vibrations, from starts that learned potentials proposed, and r²SCAN+rVV10, optB88-vdW and RPBE are single points on those structures. optB88-vdW is close kin to rev-vdW-DF2, so their agreement shows little, and RPBE has no dispersion, so it binds large fragments too weakly. A star marks what is adsorbed. Each fragment is alone in its cell on a clean face, where a film that grows is crowded and rough. Energies are electronic, with no zero-point energy unless they say so. The slab is Ni56Si64, with its lowest 68 atoms held, in a cell of 1.54 nm² by 27.5 Å, with a dipole correction. Its k-mesh is 2×2 shifted for structures and 3×3 shifted for energies, which are extrapolated from a Gaussian smearing of 0.2 eV. Each energy had a search for lower electronic states. rev-vdW-DF2's also tested for a magnet, and the other methods have spin only where it found one. Free molecules and solids were relaxed in rev-vdW-DF2 too, in cells and meshes of their own, and each method has one cutoff for them and the slab. Atoms count as bonded within 1.22 times the sum of their covalent radii plus 0.1 Å, and hollows of different stacking aren't told apart. Wavenumbers are with the slab held still, so by the reduced mass the stretch of a bond to one of its atoms is too low, by up to about half where that atom is much the lighter.", "search": "The learned potential PET-MAD relaxed 112 starts, which were made by docking it at random sites. It then tried 96 changes to the lowest. Another learned potential relaxed 144 more starts. DFT relaxed 4 of the proposed structures.", "known_errors": ["Against 9 binding energies of H, O and small molecules on Ru, Rh and Ir, derived from measurements, the mean absolute error was 0.33 eV (29% of the mean size) in rev-vdW-DF2, 0.49 (43%) in r²SCAN+rVV10, 0.33 (29%) in optB88-vdW and 0.29 (25%) in RPBE. In rev-vdW-DF2, all of them were too strong. RPBE's error is mostly that of NH₃ and two alkanes, which it binds too weakly or not at all. In rev-vdW-DF2, 7 differences between them of over 0.2 eV (0.61 on average) were 25% off, and 100% had the right sign. So rev-vdW-DF2 missed our pass mark (0.2 eV and 25%, with differences under 50% off and 85% right in sign). Trends between faces are barely tested. No measured case had a halogen, a precursor or a large ligand, or was on Mo or a compound.", "A random 75 early fragments were searched again, about three times as hard and from another seed. In rev-vdW-DF2 that found a state over 0.1 eV lower (3% of a mean formation energy) in 6 of them, by at most 0.8 eV. The larger ones among them had had about 50 to 65 starts on PET-MAD, where later ones have 112."], "first_starts_that_became_something_else_on_PET-MAD": {"SiHN(C(CH3)(NCH(CH3)2))(CH(CH3)2)* + H*": 11, "[CH3][CH]([CH3])[N]1[SiH2]2[N]([CH]([CH3])[CH3])[C]12[CH3]*": 8, "SiH3N(C(CH3)(NC(CH3)2))(CH(CH3)2)*": 1, "cyclo[C(CH3)N(CH(CH3)2)SiH2N(CH(CH3)2)]*": 1, "others": 2}, "formation_energy_eV": {"reaction": "8 CH4(g) + 2 NH3(g) + SiH4(g) → SiH2N(C(CH3)(NCH(CH3)2))(CH(CH3)2)* + 11.5 H2(g)", "rev-vdW-DF2": 4.29, "r²SCAN+rVV10": 4.99, "optB88-vdW": 4.13, "RPBE": 7.99, "range": "3.86 eV, 72% of their mean size (0.86 eV without RPBE)", "signs": "agree"}, "in_rev-vdW-DF2": {"bonded": "N to 1 Si; Si to 1 Ni", "bonds_to_the_slab_Å": {"N6–Si(s)": [1.88], "Si18–Ni(s)": [2.22]}, "own_bonds_Å": {"C1–C5": 1.5, "C5–N6": 1.36, "N6–C7": 1.5, "C7–C9": 1.53, "C7–C13": 1.54, "C5–N17": 1.33, "N17–Si18": 1.87, "Si18–H19": 1.5, "Si18–H20": 1.5, "N17–C21": 1.49, "C21–C23": 1.53, "C21–C27": 1.53}, "bader_charge_e": -0.13, "bader_charges_e": {"C1": 0.01, "C5": 1.01, "N6": -1.37, "C7": 0.3, "C9": 0.02, "C13": 0.0, "N17": -1.38, "Si18": 2.03, "C21": 0.33, "C23": 0.02, "C27": 0.01}, "work_function_eV": {"clean": 4.92, "with_it": 3.73}, "d_band_centre_of_the_bonded_atoms_when_clean_eV": -2.01, "largest_move_of_a_slab_atom_Å": 0.19, "poses_and_their_eV_above_it_on_the_structures_mesh": [["N to 1 Si; Si to 1 Ni", 0.0], ["N to 1 Si; Si to 1 Ni", 0.04], ["N to 1 Si; Si to 1 Ni", 0.12]], "structure_Å": "C1 0.00 0.00 3.81; H2 0.05 -0.56 4.74; H3 0.98 -0.07 3.29; H4 -0.15 1.05 4.04; C5 -1.06 -0.51 2.87; N6 -1.63 0.32 1.96; C7 -2.06 1.71 2.34; H8 -2.54 2.07 1.41; C9 -3.15 1.65 3.41; H10 -3.52 2.67 3.60; H11 -3.99 1.03 3.09; H12 -2.75 1.24 4.36; C13 -0.98 2.74 2.69; H14 -0.81 2.82 3.78; H15 -1.33 3.74 2.37; H16 -0.03 2.56 2.19; N17 -1.41 -1.79 2.88; Si18 -3.04 -2.21 2.06; H19 -3.92 -1.25 2.80; H20 -3.32 -3.53 2.70; C21 -0.64 -2.80 3.66; H22 0.36 -2.37 3.84; C23 -1.33 -3.06 5.00; H24 -1.46 -2.13 5.58; H25 -0.73 -3.76 5.60; H26 -2.32 -3.50 4.85; C27 -0.44 -4.08 2.86; H28 0.05 -3.87 1.90; H29 0.21 -4.76 3.43; H30 -1.39 -4.61 2.67; Si(s) -1.69 -0.19 0.15; Ni(s) -2.94 -2.17 -0.16"}, "run_times": ["a search for a fragment's poses with the learned potential PET-MAD (150 atoms): 1,849 s on 16 vCPUs (Intel Xeon).", "relaxations with a learned potential, and not DFT (150 atoms): 46 s on one shared H100.", "rev-vdW-DF2 relaxation of a slab, 5 runs (120 to 150 atoms): 55 to 983 s each on 16 vCPUs (AMD EPYC, Intel Xeon).", "rev-vdW-DF2 single point on a slab, with a search for lower electronic states, 3 runs (120 to 150 atoms): 36 to 597 s each on 16 vCPUs (AMD EPYC).", "r²SCAN+rVV10 single point on a slab, with a search for lower electronic states, 2 runs (120 to 150 atoms): 214 to 463 s each on 16 vCPUs (AMD EPYC, Intel Xeon).", "optB88-vdW single point on a slab, with a search for lower electronic states, 2 runs (120 to 150 atoms): 69 to 143 s each on 16 vCPUs (AMD EPYC, Intel Xeon).", "RPBE single point on a slab, with a search for lower electronic states, 2 runs (120 to 150 atoms): 54 to 178 s each on 16 vCPUs (AMD EPYC, Intel Xeon).", "rev-vdW-DF2 force constants of an adsorbate by finite differences in the DFT code, 5 runs (150 atoms): 1,159 to 3,023 s each on 16 vCPUs (AMD EPYC, Intel Xeon)."]}